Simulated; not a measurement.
{"formula": "Na2Fe(SO4)2·2H2O", "space_group": "P2_1/c", "property": "electronic permittivity and Born charges", "method": {"name": "HSE06 perturbation theory, with the ions held, on the structure from r²SCAN+U (U = 2.5 eV on Fe), in its magnetic order and averaged over that order's domains", "program": "dft", "known_error": "In our tests of HSE06 on 15 magnetic insulators, beside four in which it gave no value or didn't finish, the electronic permittivity was typically 6% from the measured one, and no crystal's mean error was much over 10%, except in two compounds of Eu, whose values were 20 and 51% too high, but no tested crystal was molecular or hydrogen-bonded."}, "notes": ["The indices and the reflectance, at normal incidence, hold well below the gap and above the vibrations, and the polarisability is by Clausius and Mossotti's relation. A single permittivity is a mean over directions, and the single index and the reflectance follow from the mean electronic permittivity. The principal indices are listed lowest first, and the birefringence is their spread.", "Tensors have x along a and y in the plane of a and b, and a Born tensor is that of the atom at its site's listed position, with a row for each direction of the field. An element's sites are numbered in the structure's order.", "The structure's stability wasn't tested in HSE06.", "The remaining notes are on the crystal's structure and ground state.", "In our tests on oxides, the gap in r²SCAN with a U missed measured ones by 0.5 eV on average, and was about as often too wide as too narrow.", "r²SCAN+U can choose the wrong magnetic order, or give one to a crystal that really has none."], "values": {"electronic_permittivity": 2.42, "refractive_index": 1.56, "principal_refractive_indices": [1.546, 1.552, 1.568], "birefringence": 0.022, "reflectance_below_the_gap": 0.047, "electronic_polarisability_Å3_per_formula_unit": 14.8, "electronic_permittivity_tensor": [[2.4, 0, 0.03], [0, 2.41, 0], [0.03, 0, 2.45]], "born_charges_e": [{"site": "Na", "mean": 1.15, "tensor": [[1.24, 0.06, 0.02], [0.07, 1.1, 0.08], [0.02, 0.03, 1.12]]}, {"site": "Fe", "mean": 2.31, "tensor": [[2.07, -0.02, -0.26], [-0.26, 2.19, -0.07], [-0.35, 0.17, 2.68]]}, {"site": "H1", "mean": 0.68, "tensor": [[0.5, -0.42, 0.02], [-0.39, 1.16, -0.16], [0.02, -0.17, 0.39]]}, {"site": "H2", "mean": 0.68, "tensor": [[0.96, 0.15, 0.56], [0.06, 0.29, 0], [0.4, 0.06, 0.78]]}, {"site": "S", "mean": 3.49, "tensor": [[3.4, 0.35, -0.21], [-0.2, 3.43, -0.08], [0.02, 0.28, 3.65]]}, {"site": "O1", "mean": -1.43, "tensor": [[-1.73, -0.53, -0.19], [-0.66, -1.56, -0.17], [-0.26, -0.12, -1.01]]}, {"site": "O2", "mean": -1.19, "tensor": [[-1.22, -0.04, -0.3], [0.02, -1.32, 0.09], [-0.16, 0.02, -1.03]]}, {"site": "O3", "mean": -1.51, "tensor": [[-1.06, 0.05, 0.11], [0.14, -1.46, -0.68], [0.12, -0.76, -2.01]]}, {"site": "O4", "mean": -1.55, "tensor": [[-1.24, -0.27, 0.37], [-0.2, -1.31, 0.59], [0.32, 0.61, -2.09]]}, {"site": "O5", "mean": -1.48, "tensor": [[-1.88, -0.56, -0.23], [-0.51, -1.42, -0.02], [-0.3, -0.1, -1.14]]}]}, "structure": {"cell": {"a": 5.72, "b": 12.916, "c": 5.453, "beta": 105.96}, "sites": [["Na", "4e", 0.4243, 0.1175, 0.7464], ["Fe", "2a", 0, 0, 0], ["H", "4e", 0.0927, 0.2044, -0.0027], ["H", "4e", 0.3172, 0.1533, 0.1885], ["S", "4e", 0.223, 0.6175, 0.0734], ["O", "4e", 0.013, 0.1696, 0.4894], ["O", "4e", 0.1886, 0.1402, 0.0299], ["O", "4e", 0.2318, 0.5397, 0.873], ["O", "4e", 0.2661, 0.5609, 0.3225], ["O", "4e", 0.4245, 0.6914, 0.0909]], "relaxed_in": "r²SCAN+U (U = 2.5 eV on Fe)", "starting_structure": "a calculated one from the Materials Project"}, "ground_state": {"method": "r²SCAN+U", "program": "dft", "energy_above_hull_meV_per_atom": 0, "magnetic_order": "antiferromagnetic"}, "run_times": {"this_property": ["HSE06 single point (76 atoms, 6 k-points, spin-polarised): 36 min on 16 vCPUs (Intel Xeon).", "HSE06 DFPT permittivity and Born charges with their ground state (76 atoms, 6 k-points, further k-points of its own for the field's response, spin-polarised): 25 min on 32 vCPUs (Intel Xeon).", "Together these used 23 vCPU-hours."]}}